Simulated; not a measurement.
{"formula": "Zr2Ti2BiSb", "space_group": "I4mm", "property": "magnetic ground state among collinear orders", "method": {"name": "r²SCAN", "program": "dft", "known_error": "On metals with no moment on V to Ni or in an f shell in our tests, it told rightly whether a magnet has a net moment or is an antiferromagnet in 4 of 7, gave moments to 7 of 18 that have no magnetic order, and made weak magnets' moments several times too large. Its competing phases and elements may have used any of our builds. Put on one zero, their energies agreed within 0.13 meV per atom in nine of ten, but about one magnetic run in fifty ended in another state."}, "notes": ["The moments are spins alone, and a site's is that within a sphere whose radius is about 0.4 of its atom's shortest bond.", "A label such as Zr1 counts that element's sites, in the structure's order.", "The values with spin–orbit coupling rest on a further run, with no atom moved and the spins started along c. All the others leave it out."], "caution": "Some of these results are doubtful; see the notes after them.", "structure": {"cell": {"a": 4.038, "c": 15.655}, "sites": [["Zr", "2a", 0, 0, 0], ["Zr", "2a", 0, 0, 0.3548], ["Ti", "4b", 0, 0.5, 0.1714], ["Bi", "2a", 0, 0, 0.8061], ["Sb", "2a", 0, 0, 0.543]], "relaxed_in": "r²SCAN", "starting_structure": "a calculated one from the Open Quantum Materials Database"}, "values": {"magnetic_order": "antiferromagnetic", "kind_of_order_is_decided_in_this_method": true, "net_moment_μB_per_formula_unit": 0.0, "site_moments_μB": {"Zr1": [0.04, -0.04], "Ti": [0.59, -0.59, 0.55, -0.55]}, "with_spin_orbit": {"sizes_of_spin_moments_μB": {"Ti": 0.57}}, "without_it_on_the_same_k_points": {"sizes_of_spin_moments_μB": {"Ti": 0.57}}, "list_of_orders": [{"order": "the ground state's order (spins opposed in half of the Ti–Ti pairs at 2.84 Å, half of the bridged Ti–Ti pairs at 4.01 Å and half of the Ti–Ti pairs at 7.89 Å)", "energy_meV_per_magnetic_atom": -3.1}, {"order": "parallel spins (0.1 μB on Ti)", "energy_meV_per_magnetic_atom": 0}, {"order": "spins opposed in all of the Ti–Ti pairs at 2.84 Å, none of the bridged Ti–Ti pairs at 4.01 Å and none of the Ti–Ti pairs at 7.89 Å (0.3 μB on Ti)", "energy_meV_per_magnetic_atom": 1.1}]}, "ground_state": {"method": "r²SCAN", "program": "dft", "energy_above_hull_meV_per_atom": 5}, "notes_on_the_results": {"notes": ["By their coarse meshes of k-points, the list's energies can be several meV off.", "Spins are opposed in half of the Ti–Ti pairs at 2.85 Å and in half at 4.04 Å. The spins form (101) layers 2.0 Å apart, two up and two down. Only some starts reach its moments, and DFT often gives such a metal moments that the real one lacks, so this one's may not be real.", "This is the lowest state found from nine collinear starts. The list's distances and energies, per Ti, are from rougher runs with fewer k-points, on the structure relaxed from parallel spins. With the two compared states relaxed and with the full k-points, this state lies 10.2 meV per Ti below parallel spins. The list leaves out further states, from +2.4 up.", "In its magnetic order, a distortion strains the crystal by up to 0.5% and shifts atoms by up to 0.03 Å, which is averaged out in the structure that is given."]}}